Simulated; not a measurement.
{"formula": "K2HgAuCl6", "space_group": "C2/m", "property": "altermagnetism and spin splitting", "method": {"name": "r²SCAN+rVV10", "program": "dft", "known_error": "Its classing of a given order agreed with a second analysis for all 137 antiferromagnets in our tests, so it is as sure as the calculated order and structure."}, "notes": ["These values belong to the calculated collinear order, which may well not be the real one, and another order would have others.", "In the calculated order, spins are opposed in half of the Au–Au pairs at 6.61 Å and in all at 6.97 Å. The real crystal's pattern can be another.", "The values leave out spin–orbit coupling.", "The remaining notes are on the crystal's structure and ground state.", "Without a U, the gap in r²SCAN+rVV10 of a compound with moments on an open d shell can be several times too narrow.", "r²SCAN+rVV10 can choose the wrong magnetic order, or give one to a crystal that really has none."], "values": {"is_altermagnet": false, "largest_spin_moment_within_a_sphere_μB": 0.39}, "structure": {"cell": {"a": 11.238, "b": 6.966, "c": 7.935, "beta": 116.61}, "sites": [["K", "4i", 0.2111, 0, 0.6989], ["Hg", "2a", 0, 0, 0], ["Au", "2d", 0, 0.5, 0.5], ["Cl", "4i", 0.2314, 0, 0.1065], ["Cl", "8j", 0.0567, 0.2536, 0.3314]], "relaxed_in": "r²SCAN+rVV10", "starting_structure": "a calculated one from the Alexandria database"}, "ground_state": {"method": "r²SCAN+rVV10", "program": "dft", "energy_above_hull_meV_per_atom": 42, "magnetic_order": "antiferromagnetic"}, "notes_on_the_results": {"notes": ["It isn't an altermagnet, since a translation takes one spin's atoms to the other's, which makes the two spins' bands the same at every k-point. None of the orders that were searched is one."]}}